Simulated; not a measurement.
{"formula": "Sr7Hf(BO3)6", "space_group": "R-3", "property": "infrared spectrum", "method": {"name": "r²SCAN, from the harmonic vibrations at Γ and the Born charges", "program": "dft", "known_error": "In our tests of r²SCAN on 200 measured infrared and Raman lines of 41 crystals, half of the frequencies were within 1.6% and nine in ten within 7%, soft ones worst, but no intensity was compared with a measurement."}, "notes": ["By symmetry, the optical modes are 15Ag + 15Eg, seen in Raman spectra alone; and 16Au + 16Eu, seen in infrared spectra alone.", "Only a few kinds of bond are examined in naming a mode's motion, so it may also stretch others.", "The lines are at their harmonic, transverse frequencies. Stability away from Γ wasn't calculated. Intensities are areas, averaged over directions and for a mole of the formula as it's written. A relative one has the largest as 100, and is null where symmetry forbids the line. Brackets give the direction of the field that is absorbed. Only the main shares of the kinetic energy are given.", "The values leave out spin–orbit coupling.", "The remaining notes are on the crystal's structure and ground state.", "The gap in r²SCAN is typically 20 to 30% too narrow, by our tests."], "caution": "Some of these results are doubtful; see the notes after them.", "structure": {"cell": {"a": 12.497, "c": 9.413}, "sites": [["Sr", "3a", 0, 0, 0], ["Sr", "18f", 0.0406, 0.4628, 0.316], ["Hf", "3b", 0, 0, 0.5], ["B", "18f", 0.0553, 0.1988, 0.2429], ["O", "18f", 0.0067, 0.7428, 0.7992], ["O", "18f", 0.0399, 0.1561, 0.3844], ["O", "18f", 0.0475, 0.8669, 0.1581]], "relaxed_in": "r²SCAN", "starting_structure": "a calculated one from the Materials Cloud three-dimensional crystals database, as copied in the data set Massive Atomic Diversity"}, "values": {"infrared_active_lines": 32, "strongest_line_cm-1": 1155, "its_intensity_km_per_mol": 6701, "total_intensity_km_per_mol": 24577, "highest_polar_longitudinal_frequency_cm-1": 1390, "lines": [{"frequency_cm-1": 56, "symmetry": "Ag", "relative_intensity": null, "raman_active": true, "kinetic_energy": "Sr 63%, O 36%"}, {"frequency_cm-1": 65, "symmetry": "Au (∥ c)", "relative_intensity": 0, "raman_active": false, "kinetic_energy": "Sr 71%, O 28%"}, {"frequency_cm-1": 86, "symmetry": "Eu (⊥ c)", "relative_intensity": 1, "raman_active": false, "kinetic_energy": "Sr 80%"}, {"frequency_cm-1": 99, "symmetry": "Eg", "relative_intensity": null, "raman_active": true, "kinetic_energy": "Sr 91%"}, {"frequency_cm-1": 100, "symmetry": "Eu (⊥ c)", "relative_intensity": 1, "raman_active": false, "kinetic_energy": "Sr 69%, O 19%"}, {"frequency_cm-1": 101, "symmetry": "Au (∥ c)", "relative_intensity": 2, "raman_active": false, "kinetic_energy": "Sr 73%, O 23%"}, {"frequency_cm-1": 103, "symmetry": "Ag", "relative_intensity": null, "raman_active": true, "kinetic_energy": "Sr 70%, O 26%"}, {"frequency_cm-1": 122, "symmetry": "Eg", "relative_intensity": null, "raman_active": true, "kinetic_energy": "Sr 83%, O 16%"}, {"frequency_cm-1": 122, "symmetry": "Eu (⊥ c)", "relative_intensity": 5, "raman_active": false, "kinetic_energy": "Sr 51%, Hf 27%, O 20%"}, {"frequency_cm-1": 132, "symmetry": "Au (∥ c)", "relative_intensity": 0, "raman_active": false, "kinetic_energy": "Hf 48%, Sr 46%"}, {"frequency_cm-1": 140, "symmetry": "Ag", "relative_intensity": null, "raman_active": true, "kinetic_energy": "Sr 74%, O 23%"}, {"frequency_cm-1": 143, "symmetry": "Ag", "relative_intensity": null, "raman_active": true, "kinetic_energy": "Sr 50%, O 43%"}, {"frequency_cm-1": 144, "symmetry": "Au (∥ c)", "relative_intensity": 3, "raman_active": false, "kinetic_energy": "Sr 63%, O 31%"}, {"frequency_cm-1": 147, "symmetry": "Eu (⊥ c)", "relative_intensity": 0, "raman_active": false, "kinetic_energy": "Sr 47%, O 45%"}, {"frequency_cm-1": 152, "symmetry": "Eg", "relative_intensity": null, "raman_active": true, "kinetic_energy": "Sr 54%, O 42%"}, {"frequency_cm-1": 163, "symmetry": "Ag", "relative_intensity": null, "raman_active": true, "kinetic_energy": "O 70%, Sr 28%", "motion": "turns BO₃ groups"}, {"frequency_cm-1": 169, "symmetry": "Eg", "relative_intensity": null, "raman_active": true, "kinetic_energy": "O 56%, Sr 34%"}, {"frequency_cm-1": 170, "symmetry": "Eu (⊥ c)", "relative_intensity": 17, "raman_active": false, "kinetic_energy": "O 64%, Sr 27%"}, {"frequency_cm-1": 197, "symmetry": "Eu (⊥ c)", "relative_intensity": 10, "raman_active": false, "kinetic_energy": "O 63%, Sr 28%"}, {"frequency_cm-1": 197, "symmetry": "Au (∥ c)", "relative_intensity": 2, "raman_active": false, "kinetic_energy": "O 77%, Sr 15%", "motion": "shifts BO₃ groups"}, {"frequency_cm-1": 197, "symmetry": "Eg", "relative_intensity": null, "raman_active": true, "kinetic_energy": "O 74%, Sr 22%", "motion": "turns BO₃ groups"}, {"frequency_cm-1": 201, "symmetry": "Au (∥ c)", "relative_intensity": 2, "raman_active": false, "kinetic_energy": "O 45%, Sr 34%, Hf 18%"}, {"frequency_cm-1": 226, "symmetry": "Ag", "relative_intensity": null, "raman_active": true, "kinetic_energy": "O 87%"}, {"frequency_cm-1": 227, "symmetry": "Au (∥ c)", "relative_intensity": 11, "raman_active": false, "kinetic_energy": "O 63%, Sr 29%"}, {"frequency_cm-1": 231, "symmetry": "Eu (⊥ c)", "relative_intensity": 4, "raman_active": false, "kinetic_energy": "O 69%, Sr 22%", "motion": "turns BO₃ groups"}, {"frequency_cm-1": 233, "symmetry": "Eg", "relative_intensity": null, "raman_active": true, "kinetic_energy": "O 86%", "motion": "turns BO₃ groups"}, {"frequency_cm-1": 239, "symmetry": "Au (∥ c)", "relative_intensity": 0, "raman_active": false, "kinetic_energy": "O 85%", "motion": "turns BO₃ groups"}, {"frequency_cm-1": 247, "symmetry": "Eu (⊥ c)", "relative_intensity": 13, "raman_active": false, "kinetic_energy": "O 70%"}, {"frequency_cm-1": 255, "symmetry": "Ag", "relative_intensity": null, "raman_active": true, "kinetic_energy": "O 79%", "motion": "shifts BO₃ groups"}, {"frequency_cm-1": 264, "symmetry": "Eg", "relative_intensity": null, "raman_active": true, "kinetic_energy": "O 87%", "motion": "shifts BO₃ groups"}, {"frequency_cm-1": 287, "symmetry": "Eg", "relative_intensity": null, "raman_active": true, "kinetic_energy": "O 88%", "motion": "turns BO₃ groups"}, {"frequency_cm-1": 289, "symmetry": "Eu (⊥ c)", "relative_intensity": 1, "raman_active": false, "kinetic_energy": "O 82%", "motion": "turns BO₃ groups"}, {"frequency_cm-1": 302, "symmetry": "Au (∥ c)", "relative_intensity": 3, "raman_active": false, "kinetic_energy": "O 82%"}, {"frequency_cm-1": 330, "symmetry": "Eg", "relative_intensity": null, "raman_active": true, "kinetic_energy": "O 89%", "motion": "shifts BO₃ groups"}, {"frequency_cm-1": 332, "symmetry": "Eu (⊥ c)", "relative_intensity": 13, "raman_active": false, "kinetic_energy": "O 80%", "motion": "shifts BO₃ groups"}, {"frequency_cm-1": 332, "symmetry": "Au (∥ c)", "relative_intensity": 13, "raman_active": false, "kinetic_energy": "O 88%"}, {"frequency_cm-1": 337, "symmetry": "Ag", "relative_intensity": null, "raman_active": true, "kinetic_energy": "O 90%", "motion": "turns BO₃ groups"}, {"frequency_cm-1": 372, "symmetry": "Ag", "relative_intensity": null, "raman_active": true, "kinetic_energy": "O 89%"}, {"frequency_cm-1": 577, "symmetry": "Ag", "relative_intensity": null, "raman_active": true, "kinetic_energy": "O 92%", "motion": "bends BO₃ groups"}, {"frequency_cm-1": 577, "symmetry": "Au (∥ c)", "relative_intensity": 0, "raman_active": false, "kinetic_energy": "O 90%", "motion": "bends BO₃ groups"}, {"frequency_cm-1": 578, "symmetry": "Eg", "relative_intensity": null, "raman_active": true, "kinetic_energy": "O 91%", "motion": "bends BO₃ groups"}, {"frequency_cm-1": 579, "symmetry": "Eu (⊥ c)", "relative_intensity": 3, "raman_active": false, "kinetic_energy": "O 91%", "motion": "bends BO₃ groups"}, {"frequency_cm-1": 610, "symmetry": "Au (∥ c)", "relative_intensity": 0, "raman_active": false, "kinetic_energy": "O 89%", "motion": "bends BO₃ groups"}, {"frequency_cm-1": 623, "symmetry": "Eg", "relative_intensity": null, "raman_active": true, "kinetic_energy": "O 87%", "motion": "bends BO₃ groups"}, {"frequency_cm-1": 627, "symmetry": "Eu (⊥ c)", "relative_intensity": 2, "raman_active": false, "kinetic_energy": "O 89%", "motion": "bends BO₃ groups"}, {"frequency_cm-1": 633, "symmetry": "Ag", "relative_intensity": null, "raman_active": true, "kinetic_energy": "O 81%, B 19%", "motion": "bends BO₃ groups"}, {"frequency_cm-1": 743, "symmetry": "Eu (⊥ c)", "relative_intensity": 15, "raman_active": false, "kinetic_energy": "B 80%, O 20%", "motion": "bends BO₃ groups"}, {"frequency_cm-1": 749, "symmetry": "Au (∥ c)", "relative_intensity": 0, "raman_active": false, "kinetic_energy": "B 79%, O 21%", "motion": "bends BO₃ groups"}, {"frequency_cm-1": 760, "symmetry": "Eg", "relative_intensity": null, "raman_active": true, "kinetic_energy": "B 78%, O 22%", "motion": "bends BO₃ groups"}, {"frequency_cm-1": 766, "symmetry": "Ag", "relative_intensity": null, "raman_active": true, "kinetic_energy": "B 76%, O 24%", "motion": "bends BO₃ groups"}, {"frequency_cm-1": 928, "symmetry": "Au (∥ c)", "relative_intensity": 10, "raman_active": false, "kinetic_energy": "O 96%", "motion": "stretches B–O"}, {"frequency_cm-1": 939, "symmetry": "Eu (⊥ c)", "relative_intensity": 3, "raman_active": false, "kinetic_energy": "O 98%", "motion": "stretches B–O symmetrically"}, {"frequency_cm-1": 944, "symmetry": "Eg", "relative_intensity": null, "raman_active": true, "kinetic_energy": "O 98%", "motion": "stretches B–O symmetrically"}, {"frequency_cm-1": 971, "symmetry": "Ag", "relative_intensity": null, "raman_active": true, "kinetic_energy": "O 100%", "motion": "stretches B–O symmetrically"}, {"frequency_cm-1": 1155, "symmetry": "Au (∥ c)", "relative_intensity": 100, "raman_active": false, "kinetic_energy": "B 73%, O 27%", "motion": "stretches B–O antisymmetrically"}, {"frequency_cm-1": 1161, "symmetry": "Eg", "relative_intensity": null, "raman_active": true, "kinetic_energy": "B 71%, O 29%", "motion": "stretches B–O antisymmetrically"}, {"frequency_cm-1": 1191, "symmetry": "Eu (⊥ c)", "relative_intensity": 33, "raman_active": false, "kinetic_energy": "B 71%, O 29%", "motion": "stretches B–O antisymmetrically"}, {"frequency_cm-1": 1272, "symmetry": "Ag", "relative_intensity": null, "raman_active": true, "kinetic_energy": "B 66%, O 34%", "motion": "stretches B–O antisymmetrically"}, {"frequency_cm-1": 1334, "symmetry": "Eu (⊥ c)", "relative_intensity": 96, "raman_active": false, "kinetic_energy": "B 74%, O 26%", "motion": "stretches B–O antisymmetrically"}, {"frequency_cm-1": 1343, "symmetry": "Ag", "relative_intensity": null, "raman_active": true, "kinetic_energy": "B 74%, O 26%", "motion": "stretches B–O antisymmetrically"}, {"frequency_cm-1": 1353, "symmetry": "Eg", "relative_intensity": null, "raman_active": true, "kinetic_energy": "B 73%, O 27%", "motion": "stretches B–O antisymmetrically"}, {"frequency_cm-1": 1364, "symmetry": "Au (∥ c)", "relative_intensity": 2, "raman_active": false, "kinetic_energy": "B 73%, O 27%", "motion": "stretches B–O antisymmetrically"}]}, "ground_state": {"method": "r²SCAN", "program": "dft", "energy_above_hull_meV_per_atom": 0, "magnetic_order": "none"}, "notes_on_the_results": {"notes": ["The second strongest line, at 1334 cm⁻¹, is 96% as strong as the strongest, so a small error could make them change places.", "The Born charges, as means over directions and each element's atoms, are 2.48 for Sr, 4.98 for Hf, 2.07 for B and −1.93 for O. A line's dipole needn't follow from the mean Born charges, since their principal values run from 0.55 to 3.00 for B and from −3.45 to −1.28 for O."]}, "run_times": {"this_property": ["r²SCAN DFPT Γ-point phonons, permittivity and Born charges with their ground state (32 atoms, 3×3×3 k-mesh, further k-points of its own for the field's response): 76 s on 16 vCPUs (AMD EPYC)."]}}